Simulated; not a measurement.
{"formula": "BaCa(CO3)2", "space_group": "P321", "property": "surface energy and band edges", "of": {"face": "(0 0 0 1)", "terminations": ["CO3, with 3 Ca at 0.86 Å beneath it as cut", "CO3, with CO3 at 0.49 Å and 3 Ba at 1.60 Å beneath it as cut"]}, "method": {"name": "r²SCAN on a slab", "program": "dft"}, "notes": ["The cut breaks 9.2 Ca–O (2.37 to 2.46 Å) and 4.6 Ba–O (2.79 Å) bonds per nm², for the two new faces together.", "The slab's two sides differ, so its energy and stress are their means, and any pair of numbers is in the order of the terminations.", "The slab is bare and stoichiometric. A learned potential (PET-OMat) chose its cut.", "The remaining notes are on the crystal's structure and ground state.", "The gap in r²SCAN is typically 20 to 30% too narrow, by our tests."], "caution": "Some of these results are doubtful; see the notes after them.", "values": {"mean_surface_energy_J_per_m2": null, "ionisation_energy_eV": null, "electron_affinity_eV": null}, "structure": {"cell": {"a": 8.69, "c": 6.125}, "sites": [["Ba", "3e", 0.3122, 0, 0], ["Ca", "3f", 0.6387, 0, 0.5], ["C", "2c", 0, 0, 0.2656], ["C", "2d", "1/3", "2/3", 0.1833], ["C", "2d", "1/3", "2/3", 0.6439], ["O", "6g", 0.0051, 0.8547, 0.2593], ["O", "6g", 0.1791, 0.6539, 0.1807], ["O", "6g", 0.1902, 0.5139, 0.6401]], "relaxed_in": "r²SCAN", "starting_structure": "a measured one from the Crystallography Open Database", "slab": {"atoms": 90, "thickness_A": 18.4, "surface_cell": {"a": 8.69, "b": 8.69, "gamma": 120.0}}}, "ground_state": {"method": "r²SCAN", "program": "dft", "energy_above_hull_meV_per_atom": 0, "magnetic_order": "none"}, "notes_on_the_results": {"notes": ["As cut, the slab has an electric field inside, from a polar cut or from charge that passes between its sides, and it wasn't relaxed. Another termination of this face needn't have one. Such a field tilts a slab's levels, and makes its energy depend on its thickness. So its figures are unreliable, and none is given as a value."], "on_the_method": {"known_error": "None applies, since it gives no value."}}, "run_times": {"this_property": ["The learned potential PET-OMat, first guess at the structure, which DFT may not use (30 atoms): 9 s on 4 vCPUs (Intel Xeon).", "The learned potential PET-OMat, screening and relaxations of candidate slabs, 4 runs: from 5.7 min (at most 200 atoms, 1 face) to 21 min (at most 128 atoms, 12 faces) on 16 vCPUs (AMD EPYC), summing to 43 min.", "r²SCAN single point, 15 runs: from 20 s (60 atoms, 24 k-points) to 2.4 min (210 atoms, 4 k-points, cell with vacuum) on 16 vCPUs (AMD EPYC), summing to 17 min.", "r²SCAN single point, 4 runs: from 23 s (30 atoms, 36 k-points) to 48 s (30 atoms, 48 k-points) on 4 vCPUs (AMD EPYC), summing to 2.5 min.", "r²SCAN relaxation in a fixed cell, 6 runs (cell with vacuum): from 30 s (60 atoms, 6 k-points, 7 steps) to 4.5 min (210 atoms, 4 k-points, 7 steps) on 16 vCPUs (AMD EPYC), summing to 13 min.", "r²SCAN single point with band energies, 3 runs (cell with vacuum): from 88 s (90 atoms, 12 k-points, bands at 16 k-points) to 8.6 min (210 atoms, 4 k-points, bands at 14 k-points) on 16 vCPUs (AMD EPYC), summing to 17 min.", "r²SCAN single point with band energies, 2 runs (30 atoms, bands at 1 k-point): 17 s (18 k-points) and 23 s (36 k-points) on 4 vCPUs (AMD EPYC).", "HSE06 single point (30 atoms, 18 k-points): 16 s on 16 vCPUs (AMD EPYC).", "HSE06 single point, 3 runs (cell with vacuum): from 43 s (60 atoms, 4 k-points) to 3.6 min (150 atoms, 2 k-points) on 16 vCPUs (AMD EPYC), summing to 6.7 min.", "Together these used 26 vCPU-hours.", "These runs were for 5 cuts of its faces together."]}}